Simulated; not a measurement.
{"formula": "MnSb2S4", "space_group": "C2/m", "property": "band gap", "method": {"name": "HSE06, without phonons or spin–orbit coupling, but for the values that name the coupling", "program": "dft", "known_error": "In our tests on eight chalcogenides of divalent manganese, HSE06 missed the measured gap by 0.3 eV on average, and was about 1 eV too narrow in the one oxide."}, "notes": ["Whether the gap is direct is judged in the zone of the magnetic cell, which is twice as large as the crystal's primitive cell and folds its bands.", "That is with the moments along c, and is only an estimate, since a magnet's band edges may be other states in the two methods.", "The remaining notes are on the crystal's structure and ground state.", "A crystal with this formula and space group has been made, but this one began from another, predicted structure, and needn't have the same arrangement of atoms.", "A non-collinear magnetic order, of which none was calculated, may be lower.", "r²SCAN+rVV10 can choose the wrong magnetic order, or give one to a crystal that really has none."], "values": {"band_gap_eV": 1.69, "gap_type": "indirect", "least_direct_gap_eV": 1.81, "band_gap_with_spin_orbit_eV": 1.66}, "measured": ["Measured on MnSb2S4 (phase not stated): band gap 1.0 eV (600 to 750 K, thermal gap, electrical conductivity)."], "structure": {"cell": {"a": 12.422, "b": 3.788, "c": 7.92, "beta": 108.21}, "sites": [["Mn", "2a", 0, 0, 0], ["Sb", "4i", 0.2446, 0, 0.7578], ["S", "4i", 0.136, 0, 0.3152], ["S", "4i", 0.3776, 0, 0.0659]], "relaxed_in": "r²SCAN+rVV10", "starting_structure": "a guess, made by putting other elements into another crystal's structure, and relaxing or resizing it with learned potentials"}, "ground_state": {"method": "r²SCAN+rVV10", "program": "dft", "energy_above_hull_meV_per_atom": 13, "band_gap_eV": 0.92, "band_gap_with_spin_orbit_eV": 0.89, "magnetic_order": "antiferromagnetic"}, "notes_on_the_results": {"notes": ["The gap with spin–orbit coupling is HSE06's, less the 0.03 eV that the coupling takes from the gap in r²SCAN+rVV10 on this structure.", "The remaining notes are on the crystal's structure and ground state.", "Another structure of this formula, a measured one (COD 9011491) in space group Pnma, lies 11 meV per atom below the crystal."]}, "run_times": {"this_property": ["HSE06 single point with band energies (14 atoms, 18 k-points, bands at 6 k-points, spin-polarised): 34 s on 16 vCPUs (AMD EPYC)."]}}